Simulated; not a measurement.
{"formula": "Fr2MoOCl5", "space_group": "I4mm", "property": "effective masses", "method": {"name": "r²SCAN+U+rVV10 without spin–orbit coupling or phonons, as the bare bands' conductivity masses, averaged over each edge's carriers at 300 K", "program": "The DFT code and BoltzTraP2 26.3.1"}, "notes": ["A carrier's mass is the harmonic mean over directions.", "The distance to the next band is the least at one k-point, among the states within 0.1 eV of the edge.", "The masses are averaged over magnetic domains.", "Spin–orbit coupling on its heavy atoms can change the masses markedly.", "The moments are held in their order, which a real crystal may have lost at 300 K. Another order, even of nearly the same energy, can halve or double a heavy mass.", "These masses can depend strongly on the U, and with the same U two codes differed by a quarter in one of our tests. Real carriers in such a crystal may hop as small polarons, which are left out.", "The remaining notes are on the crystal's structure and ground state.", "Nearly all the compounds of Fr from which the hull is built are copies of like elements' compounds, so a missing competing phase is likelier than usual.", "r²SCAN+U+rVV10 can choose the wrong magnetic order, or give one to a crystal that really has none.", "A U can give moments to a compound with one d electron that really has none, as it does the metal SrVO₃, and VO₂, whose ions really pair."], "caution": "Some of these results are doubtful; see the notes after them.", "values": {"electron_mass_mₑ": 14, "electron_masses_by_direction_mₑ": {"in the ab plane": 20, "along c": 8.9}, "electron_density_of_states_mass_mₑ": 9.8, "effective_density_of_conduction_states_at_300_K_per_cm3": 7.7e+20, "distance_to_the_next_conduction_band_of_its_spin_eV": 0.0, "hole_mass_mₑ": 7.2, "hole_masses_by_direction_mₑ": {"in the ab plane": 8.4, "along c": 5.6}, "hole_density_of_states_mass_mₑ": 5.3, "effective_density_of_valence_states_at_300_K_per_cm3": 3e+20, "distance_to_the_next_valence_band_of_its_spin_eV": 0.24}, "structure": {"cell": {"a": 7.203, "c": 10.42}, "sites": [["Fr", "4b", 0, 0.5, 0], ["Mo", "2a", 0, 0, 0.2306], ["O", "2a", 0, 0, 0.0693], ["Cl", "2a", 0, 0, 0.4767], ["Cl", "8c", 0.2361, 0.2361, 0.2508]], "relaxed_in": "r²SCAN+U+rVV10 (U = 2.7 eV on Mo)", "starting_structure": "a guess, made by putting other elements into another crystal's structure, with its cell estimated from like compounds, by learned potentials and a fit to DFT's volumes"}, "ground_state": {"method": "r²SCAN+U+rVV10", "program": "dft", "energy_above_hull_meV_per_atom": 0, "magnetic_order": "antiferromagnetic"}, "notes_on_the_results": {"notes": ["HSE06 puts a band edge in another valley, so the masses may differ from these.", "The magnetic cell is twice as large as the crystal's primitive cell. That folds the bands, so the next band can be the same one, brought from another wavevector.", "The remaining notes are on the crystal's structure and ground state.", "The spins lie 7.2 Å or more apart and hardly couple, so they would be paramagnetic at all but the lowest temperatures.", "The gap in r²SCAN+U+rVV10 may be too narrow, but a U on Mo or W can also open a gap in a crystal that is really a metal."], "on_the_method": {"known_error": "We have no test on magnets or on bands as narrow as its electrons' and holes', whose masses depend strongly on the functional and the U, and whose real carriers often hop as small polarons."}}, "run_times": {"this_property": ["r²SCAN+U+rVV10 single point with band energies, 5 runs (18 atoms, 72 k-points, spin-polarised): from 76 s (bands at 26 k-points) to 5.9 min (bands at 320 k-points) on 16 vCPUs, summing to 17 min.", "BoltzTraP2, band interpolation and Boltzmann transport (18 atoms, 14 bands, 140 irreducible k-points): 3 s on 4 vCPUs (AMD EPYC).", "Together these used 4.5 vCPU-hours."]}}